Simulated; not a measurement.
{"formula": "NdTm3S6", "space_group": "P2_1/m", "property": "electric field gradients and quadrupole couplings", "method": {"name": "r²SCAN", "program": "our DFT code", "known_error": "In our tests on 74 crystals, 83 quadrupole couplings of various elements lay typically 10% from the measured ones, and within 25% four times in five, though small ones can be far off."}, "notes": ["The gradients are for atoms at rest. Vzz is the tensor's principal value of largest size. A coupling is the size of eQVzz/h, for the isotope's tabulated quadrupole moment Q (Stone, IAEA, INDC(NDS)-0833, 2021). A site's number counts its element's sites in the structure's order.", "Any hyperfine field from the 4f moments of Nd and Tm is left out.", "The remaining notes are on the crystal's structure and ground state.", "Nd and Tm are calculated as trivalent, with their 4f electrons held in the core, so those moments and levels are left out. Their PAW files are pslibrary's, regenerated with an added f projector that was set by agreement with VASP.", "Tm's empty 4f level may really lie below the conduction band, and narrow the gap.", "The gap in r²SCAN is typically 20 to 30% too narrow, by our tests."], "caution": "Some of these results are doubtful; see the notes after them.", "values": {"sites": {"Nd": {"Vzz_1e21_V_per_m2": null}, "Tm1": {"Vzz_1e21_V_per_m2": null}, "Tm2": {"Vzz_1e21_V_per_m2": null}, "Tm3": {"Vzz_1e21_V_per_m2": null}, "S1": {"Vzz_1e21_V_per_m2": -3.03, "asymmetry": 0.1, "Vzz_axis": "towards a neighbouring Nd", "isotope": "33S", "quadrupole_coupling_size_MHz": 5.09, "highest_NQR_line_MHz": 2.55}, "S2": {"Vzz_1e21_V_per_m2": -0.69, "asymmetry": 0.89, "Vzz_axis": "along b", "isotope": "33S", "quadrupole_coupling_size_MHz": 1.17, "highest_NQR_line_MHz": 0.655}, "S3": {"Vzz_1e21_V_per_m2": 1.0, "asymmetry": 0.37, "Vzz_axis": "at 84° to its shortest bond (to Tm)", "isotope": "33S", "quadrupole_coupling_size_MHz": 1.68, "highest_NQR_line_MHz": 0.86}, "S4": {"Vzz_1e21_V_per_m2": -2.44, "asymmetry": 0.33, "Vzz_axis": "along c (towards a neighbouring Tm)", "isotope": "33S", "quadrupole_coupling_size_MHz": 4.09, "highest_NQR_line_MHz": 2.08}, "S5": {"Vzz_1e21_V_per_m2": -1.59, "asymmetry": 0.91, "Vzz_axis": "along b", "isotope": "33S", "quadrupole_coupling_size_MHz": 2.68, "highest_NQR_line_MHz": 1.51}, "S6": {"Vzz_1e21_V_per_m2": -3.57, "asymmetry": 0.11, "Vzz_axis": "along a (towards a neighbouring Tm)", "isotope": "33S", "quadrupole_coupling_size_MHz": 5.99, "highest_NQR_line_MHz": 3.0}}}, "structure": {"cell": {"a": 10.956, "b": 3.937, "c": 11.219, "beta": 108.9}, "sites": [["Nd", "2e", 0.0495, 0.25, 0.1957], ["Tm", "2e", 0.1614, 0.25, 0.5871], ["Tm", "2e", 0.4419, 0.25, 0.333], ["Tm", "2e", 0.6798, 0.25, 0.0017], ["S", "2e", 0.1193, 0.25, 0.9637], ["S", "2e", 0.394, 0.25, 0.558], ["S", "2e", 0.4775, 0.25, 0.1118], ["S", "2e", 0.7332, 0.25, 0.7714], ["S", "2e", 0.8019, 0.25, 0.2513], ["S", "2e", 0.9183, 0.25, 0.5925]], "relaxed_in": "r²SCAN", "starting_structure": "a calculated one from the Materials Project"}, "ground_state": {"method": "r²SCAN", "program": "our DFT code", "energy_above_hull_meV_per_atom": 0, "magnetic_order_without_4f_moments": "none"}, "notes_on_the_results": {"notes": ["In 10²¹ V/m², Vzz comes out as −3.0 (asymmetry 0.59) at Nd, +5.75 (asymmetry 0.33) at Tm1, +6.39 (asymmetry 0.80) at Tm2 and −8.21 (asymmetry 0.26) at Tm3. That isn't given as a value, since the 4f electrons are frozen as a round shell, which leaves out their own gradient.", "By Löwdin's projections, S1's p orbital along the axis of Vzz holds 1.64 electrons, and the two across it 1.58 each on average; S4's p orbital along the axis of Vzz holds 1.64 electrons, and the two across it 1.59 each on average; S6's p orbital along the axis of Vzz holds 1.64 electrons, and the two across it 1.58 each on average. These counts move charge from anions to cations, so they compare only between sites with like neighbours, and to about 0.03 electron. In our tests an imbalance of under 0.2 electron followed the gradient poorly.", "Where the asymmetry is near 1, Vzz's sign and axis say little."]}, "run_times": {"this_property": ["Our DFT code, r²SCAN single point with electric field gradients (20 atoms, 90 k-points): 8 s on 16 vCPUs (AMD EPYC).", "Our DFT code, r²SCAN single point (20 atoms, 90 k-points): 13 s on 16 vCPUs (AMD EPYC).", "Together these used 5.6 vCPU-minutes."]}}